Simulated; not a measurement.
{"material": "amorphous C₅₂Si₂₄H₁₉O₅ at 2.405 g/cm³", "nominal_atomic_percent": {"C": 52.0, "H": 19.0, "O": 5.0, "Si": 24.0}, "how_its_cells_were_made": "Learned potentials (NEPs) cooled 6 melts of about 116 atoms (starting temperature 3800 to 4000 K) at 8.3 to 33 K/ps, at the stated density. Of several coolings of each, the amorphous one of lowest energy was annealed by the learned potential PET-MAD. The amorphous ones were 3 from NEP89 and 3 from the NEP fitted to PBEsol. VASP, in r²SCAN+rVV10 without spin, then relaxed each glass's atoms at 0 K. Springs hindered gas molecules from forming while it was hot, and O from bonding to C or H. The density is an input. So fast a quench leaves far more dangling bonds than a real film has, and the composition may really crystallise or unmix.", "cell": "Number 5 of 6. One cell's values scatter about the glass's.", "atoms_in_the_cell": {"C": 61, "H": 22, "O": 6, "Si": 28}, "structure": {"method": "A learned potential's quench, last relaxed in r²SCAN+rVV10 by our DFT code.", "cubic_cell_side_angstrom": 10.417, "positions_angstrom": {"C": [[9.0, 8.29, 7.89], [0.59, 7.11, 1.89], [2.52, 9.44, 10.07], [3.46, 8.59, 9.45], [2.64, 6.81, 0.51], [6.5, 2.5, 2.9], [10.01, 3.64, 2.95], [7.67, 2.85, 2.31], [10.19, 5.39, 5.87], [8.05, 6.35, 9.31], [0.71, 2.9, 2.55], [8.83, 6.28, 1.18], [1.64, 5.24, 7.35], [4.72, 1.02, 0.15], [1.63, 3.47, 1.72], [6.2, 9.07, 6.81], [8.01, 5.75, 0.19], [7.37, 5.58, 3.15], [3.52, 7.27, 9.89], [3.29, 2.58, 7.93], [4.2, 9.4, 8.35], [4.35, 4.88, 9.16], [1.7, 4.89, 1.72], [9.04, 7.29, 9.01], [7.78, 9.66, 0.93], [2.41, 0.26, 9.32], [5.73, 6.89, 9.18], [1.8, 9.03, 0.8], [0.31, 7.79, 5.02], [0.72, 5.66, 2.31], [2.36, 2.72, 0.64], [7.34, 0.95, 5.13], [1.75, 6.37, 6.55], [1.78, 7.7, 1.18], [3.95, 8.77, 5.79], [7.86, 3.27, 0.87], [4.35, 10.03, 4.91], [7.64, 6.5, 5.72], [3.52, 1.36, 7.39], [3.29, 0.21, 8.25], [5.58, 0.02, 10.27], [2.64, 5.46, 0.85], [7.08, 4.57, 0.44], [6.77, 6.08, 8.59], [5.57, 9.99, 8.89], [8.71, 10.09, 10.41], [6.59, 9.86, 8.03], [8.79, 2.92, 3.33], [9.95, 7.01, 0.79], [0.21, 4.84, 7.27], [9.99, 5.03, 2.77], [2.44, 0.26, 2.41], [6.35, 9.68, 0.84], [6.79, 8.75, 3.62], [0.64, 6.57, 5.72], [4.72, 8.64, 7.08], [1.19, 10.03, 1.7], [10.08, 7.47, 9.93], [8.69, 5.34, 5.66], [8.8, 5.99, 2.67], [4.51, 6.37, 9.41]], "H": [[8.44, 9.07, 5.6], [2.09, 0.83, 3.26], [8.99, 0.71, 7.92], [0.5, 8.08, 9.62], [7.51, 2.43, 0.25], [2.61, 7.0, 6.54], [5.21, 6.33, 1.61], [10.1, 5.47, 8.01], [1.33, 8.3, 7.58], [3.12, 2.51, 9.0], [4.68, 7.59, 7.36], [0.21, 4.66, 5.16], [4.44, 1.55, 9.67], [2.87, 8.81, 5.98], [9.5, 1.4, 1.68], [7.82, 0.92, 6.12], [1.24, 8.34, 4.76], [0.68, 9.5, 2.51], [5.96, 7.9, 9.5], [0.67, 1.84, 2.7], [8.44, 4.73, 6.53], [8.92, 3.41, 0.64]], "O": [[0.56, 2.53, 8.73], [2.01, 0.93, 5.2], [0.25, 10.26, 6.75], [10.39, 2.37, 6.14], [8.49, 3.06, 7.84], [10.13, 0.56, 4.3]], "Si": [[1.3, 1.68, 9.88], [6.47, 5.51, 6.81], [3.6, 4.11, 0.25], [6.06, 5.12, 1.9], [6.23, 9.9, 5.07], [10.2, 0.53, 0.72], [7.85, 4.23, 4.36], [5.57, 9.06, 2.27], [3.55, 1.52, 1.48], [0.1, 8.66, 6.86], [7.79, 8.09, 6.55], [6.42, 2.56, 4.92], [6.62, 6.96, 4.17], [0.5, 0.95, 5.63], [8.65, 1.07, 3.8], [9.79, 7.69, 3.3], [8.37, 10.0, 8.61], [4.21, 3.25, 4.72], [3.59, 9.39, 3.25], [10.07, 3.12, 7.55], [4.36, 5.26, 5.82], [3.29, 4.41, 7.66], [6.84, 3.12, 7.36], [4.2, 7.24, 4.56], [6.18, 4.36, 9.2], [8.3, 9.42, 2.73], [4.84, 3.16, 2.5], [3.58, 1.19, 5.55]]}}, "density": {"method": "It's an input.", "g_per_cm3": 2.41}, "pressure": {"method": "The static pressure at that density, in r²SCAN+rVV10 by our DFT code.", "known_error": "It was within 1.5 GPa of VASP's in 19 films. It depends on the quench, and isn't a prediction of a deposited film's stress.", "gpa": 6.0}, "thermal_conductivity": {"method": "Calculated by the harmonic theory of Allen and Feldman, in r²SCAN+rVV10 without spin, by our plane-wave PAW DFT code. That relaxed the cell's atoms again at its volume, to 0.003 eV/Å, and found its force constants by perturbation theory, at 500 eV and the k-point (¼, ¼, ¼). They were interpolated to 4×4×4 wavevectors. The long-ranged forces of the Born charges are left out in this cell, where the filled and empty levels at that k-point, which may be a defect's, lie within 0.5 eV, and the levels there are smeared by 0.05 eV. A mode's diffusivity sums its couplings to the others by the heat flux, and we gave that sum's delta function a Gaussian's standard deviation of 2 meV, which is four spacings of the lower half of the modes. The modes have Bose–Einstein statistics, and the structure is frozen at every temperature. Anharmonicity, the long free paths of sound waves, any electrons' heat and a film's interfaces are left out.", "known_error": "It failed its check, and can read far too low. For 17 films of silicon nitride, silicon and carbon at room temperature, it gave a median 0.7 of the measured value, and 0.4 to 1.0 for eight in ten. It told them apart no better than one constant does. Hydrogenated silicon came out at a third of the measured value, and a bulk diamond-like carbon at under a tenth. Three carbon films read 0.8 to 1.5 at room temperature, and 0.4 to 0.9 at 100 K.", "cautions": ["Some of these results are doubtful; see the notes after them."], "at_300_k_w_per_m_k": 0.928, "along_x_y_and_z_at_300_k_w_per_m_k": [0.978, 0.962, 0.846], "by_temperature_w_per_m_k": {"100 K": 0.388, "150 K": 0.593, "200 K": 0.743, "250 K": 0.85, "300 K": 0.928, "400 K": 1.03, "500 K": 1.09, "600 K": 1.13}, "notes_on_the_results": {"cautions": ["In this cell, halving or doubling the Gaussian changes the value at 100 K by 10%."]}}, "run_times": ["r²SCAN+rVV10 relaxation, perturbation theory and Allen–Feldman sums in our DFT code (117 atoms): 610 s on 16 vCPUs (AMD EPYC)."]}